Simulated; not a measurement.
{"material": "ZrB₁₂ on 6H-SiC(000-1)", "family": "contacts to silicon carbide", "design": {"semiconductor": "6H-SiC", "face": "(000-1)", "contact": "ZrB12"}, "name": "ZrB₁₂ on 6H-SiC(000-1)", "semiconductor": "6H-SiC", "semiconductor_face": "(000-1)", "contact": "ZrB12", "contact_structure": "relaxed from COD 8100741", "contact_space_group": "Fm-3m", "spin": "none, so any magnetic order is left out", "terminating_element": null, "segregated_element": null, "method": "Periodic cells of alternating semiconductor and contact, each with two interfaces and its own orientation of the contact, which takes the strain. The learned potential PET-MAD chose each cell's endings and arrangement. Our DFT code then relaxed all but the semiconductor's middle in r²SCAN (PAW, 480 eV). A barrier joins r²SCAN's Fermi level to the bulk's HSE06 band edges through the electrostatic potential in that middle, with spin–orbit coupling in the valence edge. It is the named face's, and the interface energy is the mean of that face's and the opposite one's. The interface energy is against the bulk semiconductor and the strained contact, whose strain energy is the learned potential's, at the chemical potentials given, which are in the middle of any range that is left free, and against the pure element for any added atoms. That with no reservoir has each cell at the potentials that favour it least, of those that the two crystals allow. A relaxation has settled once its forces are under 0.12 eV/Å and the next step promises under 0.03 eV, or once they are under 0.35 eV/Å and two steps have gained under 0.03 eV.", "check_against_measurements": {"summary": "This method failed its comparison with measurements on such contacts. Against 8 published barriers of cleanly laid or reacted contacts on bare 6H-SiC, it was 0.39 eV off (root mean square), and 0.18 eV too high on average. Seven more, on oxygen-covered 3C-SiC, were 0.71 eV too low. Over all 15, the difference between two contacts was 0.51 eV off, which is worse than the 0.41 eV of predicting none, and had the right sign in only 12 of 23 pairs that differ by 0.2 eV or more. Most compounds, and interface energies, are unchecked. The calculated gaps are 0.11 to 0.14 eV under the measured ones in Hara's thesis (Kyoto University). So these values are this method's, and aren't known to be a real contact's.", "properties": {}}, "notes": ["with one cell, the barrier is that of the arrangement found, and another search could give a different one", "on this polar face the barrier is rough, as the potential's slope in the semiconductor's middle is followed in a straight line to the face", "every interface is clean and at 0 K; the search lets the outer 3 to 4 Å of each crystal mix, which for a reactive metal can take up most or all of the contact, as that may be only 11 Å thick", "the search is short and can miss the lowest arrangement, and the barriers have no image lowering or band bending", "the k-mesh is shifted to leave out the zone's centre, so states at a band's very edge aren't sampled; a negative barrier means that the Fermi level lies in the band, and its size is rough", "VASP supplied the band edges' small steps from the k-mesh to the true extrema, and the spin–orbit shift", "the search could add or remove outer atoms, so the element that meets the contact needn't be the one that usually ends this face"], "electron_barrier_eV": 1.48, "hole_barrier_eV": 1.43, "hse06_band_gap_eV": 2.91, "interface_energy_J_per_m2": 1.38, "interface_energy_with_no_reservoir_J_per_m2": 1.74, "values_are": "means over the cells", "cells_without_a_result": 0, "barrier_standard_error_eV": 0.27, "barrier_standard_error_is": "from the 0.27 eV by which such a contact's cells usually scatter", "chemical_potentials_against_the_elements_eV": {"Si": -0.36, "C": -0.36, "Zr": -1.48, "B": -0.12}, "cells": [{"contact_face": "(111)", "contact_strains_percent": [1.9, 1.9], "area_angstrom2": 24.6, "formula": "C27B39Si27Zr4", "electron_barrier_eV": 1.48, "hole_barrier_eV": 1.43, "interface_energy_J_per_m2": 1.38, "rough_electron_barrier_at_the_opposite_face_eV": 0.38, "k_mesh": [6, 6, 1], "largest_force_eV_per_angstrom": 0.118, "relaxation_settled": true, "thickest_mixed_layer_angstrom": 0.0, "contact_atoms": 43, "contact_atoms_over_3.6_angstrom_from_the_semiconductors": 29, "structure_from_the_learned_potential": {"lattice_angstrom": [[4.615, 2.664, 0.0], [-4.615, 2.664, 0.0], [-0.006, -1.79, 37.146]], "species": ["B", "B", "B", "B", "B", "B", "B", "B", "B", "Zr", "Si", "Si", "Si", "C", "C", "C", "Si", "Si", "Si", "C", "C", "C", "Si", "Si", "Si", "C", "C", "C", "Si", "Si", "Si", "C", "C", "C", "Si", "Si", "Si", "C", "C", "C", "Si", "Si", "Si", "C", "C", "C", "Si", "Si", "Si", "C", "C", "C", "Si", "Si", "Si", "C", "C", "C", "Si", "Si", "Si", "C", "C", "C", "B", "B", "B", "Zr", "B", "B", "B", "B", "B", "B", "B", "B", "B", "B", "B", "B", "Zr", "B", "B", "B", "B", "B", "B", "B", "B", "B", "B", "B", "B", "Zr", "B", "B", "B"], "cartesian_positions_angstrom": [[3.035, 1.804, -13.953], [0.007, 1.727, -13.951], [-3.028, 1.807, -13.951], [1.529, 2.656, -13.921], [0.02, 5.325, -13.922], [-1.537, 2.684, -13.922], [-1.022, 3.765, -12.436], [0.336, 2.563, -12.435], [0.698, 4.338, -12.434], [-1.533, 0.895, -12.302], [-1.526, 4.291, -10.401], [0.126, 1.866, -10.4], [1.402, 4.508, -10.4], [3.077, 3.556, -9.933], [-3.076, 3.555, -9.717], [0.0, 3.556, -9.662], [3.076, 3.554, -7.937], [-3.076, 3.554, -7.84], [0.0, 3.555, -7.814], [-0.013, 0.015, -7.255], [-1.543, 2.648, -7.255], [1.556, 2.671, -7.255], [-1.539, 2.655, -5.348], [-0.007, 0.008, -5.349], [1.55, 2.668, -5.349], [1.54, 0.888, -4.728], [-1.538, 0.888, -4.714], [0.001, 3.554, -4.732], [1.538, 0.888, -2.831], [-1.538, 0.888, -2.831], [0.0, 3.553, -2.831], [0.0, 1.776, -2.204], [1.538, 4.441, -2.204], [-1.538, 4.441, -2.204], [0.0, 1.776, -0.317], [1.538, 4.441, -0.317], [-1.538, 4.441, -0.317], [-1.538, 2.664, 0.307], [0.0, 0.0, 0.307], [1.538, 2.664, 0.307], [-1.538, 2.664, 2.2], [0.0, 0.0, 2.2], [1.538, 2.664, 2.2], [0.0, 1.776, 2.831], [1.538, 4.441, 2.831], [-1.538, 4.441, 2.831], [0.0, 1.774, 4.719], [1.537, 4.438, 4.721], [-1.538, 4.439, 4.721], [1.538, 0.887, 5.347], [-1.538, 0.887, 5.347], [-0.001, 3.548, 5.348], [-1.536, 0.886, 7.24], [1.535, 0.886, 7.24], [-0.0, 3.545, 7.24], [0.0, 5.314, 7.863], [-1.549, 2.665, 7.862], [1.546, 2.666, 7.863], [0.011, 5.304, 9.762], [-1.561, 2.661, 9.764], [1.551, 2.678, 9.765], [-1.506, 0.89, 10.404], [1.518, 0.907, 10.405], [-0.011, 3.518, 10.406], [0.797, 1.085, 11.857], [-0.997, 1.423, 11.857], [0.192, 2.806, 11.857], [-1.537, 4.433, 12.833], [-3.489, 2.745, 13.212], [-2.026, 1.636, 13.213], [0.895, 3.59, 13.214], [-0.001, 5.316, 14.661], [1.538, 2.658, 14.663], [-1.544, 2.656, 14.664], [3.119, 3.513, 14.705], [1.539, 0.933, 14.706], [-0.05, 3.52, 14.709], [2.058, 3.533, 16.14], [0.497, 4.431, 16.142], [-2.561, 2.67, 16.144], [0.002, 1.774, 16.788], [2.554, 2.665, 17.502], [-0.502, 4.437, 17.504], [-2.055, 3.532, 17.506], [1.508, 2.669, 18.951], [-1.54, 0.909, 18.948], [0.024, 3.525, 18.948], [-1.54, 2.622, 18.953], [-4.588, 2.668, 18.956], [-3.104, 3.525, 18.953], [-1.02, 3.534, 20.396], [2.039, 1.767, 20.4], [3.592, 2.666, 20.4], [-3.07, 1.773, 21.122], [-0.525, 2.657, 21.75], [1.031, 1.776, 21.753], [-0.51, 0.868, 21.754]]}, "structure_relaxed_in_r2scan": {"lattice_angstrom": [[4.615, 2.664, 0.0], [-4.615, 2.664, 0.0], [-0.007, -1.792, 37.179]], "species": ["B", "B", "B", "B", "B", "B", "B", "B", "B", "Zr", "Si", "Si", "Si", "C", "C", "C", "Si", "Si", "Si", "C", "C", "C", "Si", "Si", "Si", "C", "C", "C", "Si", "Si", "Si", "C", "C", "C", "Si", "Si", "Si", "C", "C", "C", "Si", "Si", "Si", "C", "C", "C", "Si", "Si", "Si", "C", "C", "C", "Si", "Si", "Si", "C", "C", "C", "Si", "Si", "Si", "C", "C", "C", "B", "B", "B", "Zr", "B", "B", "B", "B", "B", "B", "B", "B", "B", "B", "B", "B", "Zr", "B", "B", "B", "B", "B", "B", "B", "B", "B", "B", "B", "B", "Zr", "B", "B", "B"], "cartesian_positions_angstrom": [[3.03, 1.81, -13.95], [-0.005, 1.723, -13.949], [-3.027, 1.806, -13.947], [1.526, 2.656, -13.951], [0.015, 5.327, -13.954], [-1.54, 2.683, -13.949], [-1.022, 3.724, -12.425], [0.382, 2.584, -12.424], [0.658, 4.37, -12.421], [-1.545, 0.889, -12.307], [-1.523, 4.279, -10.417], [0.134, 1.868, -10.42], [1.39, 4.51, -10.415], [3.077, 3.553, -9.914], [-3.076, 3.553, -9.717], [0.0, 3.552, -9.655], [3.077, 3.553, -7.938], [-3.077, 3.553, -7.849], [0.0, 3.552, -7.821], [-0.012, 0.012, -7.25], [-1.543, 2.649, -7.25], [1.555, 2.668, -7.25], [-1.541, 2.654, -5.352], [-0.008, 0.007, -5.352], [1.548, 2.668, -5.352], [1.538, 0.888, -4.726], [-1.538, 0.888, -4.714], [-0.0, 3.553, -4.73], [1.538, 0.888, -2.831], [-1.538, 0.888, -2.831], [0.0, 3.553, -2.831], [0.0, 1.776, -2.204], [1.538, 4.441, -2.204], [-1.538, 4.441, -2.204], [0.0, 1.776, -0.317], [1.538, 4.441, -0.317], [-1.538, 4.441, -0.317], [-1.538, 2.664, 0.307], [0.0, 0.0, 0.307], [1.538, 2.664, 0.307], [-1.538, 2.664, 2.2], [0.0, 0.0, 2.2], [1.538, 2.664, 2.2], [0.0, 1.776, 2.831], [1.538, 4.441, 2.831], [-1.538, 4.441, 2.831], [0.0, 1.776, 4.721], [1.538, 4.441, 4.724], [-1.538, 4.441, 4.724], [1.536, 0.889, 5.344], [-1.536, 0.89, 5.344], [0.0, 3.55, 5.344], [-1.536, 0.89, 7.238], [1.536, 0.889, 7.238], [0.001, 3.551, 7.238], [0.0, 5.318, 7.857], [-1.547, 2.67, 7.857], [1.548, 2.67, 7.857], [0.01, 5.308, 9.758], [-1.559, 2.667, 9.757], [1.554, 2.682, 9.758], [-1.503, 0.901, 10.397], [1.512, 0.911, 10.397], [-0.004, 3.517, 10.398], [0.825, 1.099, 11.878], [-0.994, 1.398, 11.878], [0.173, 2.823, 11.877], [-1.537, 4.434, 12.873], [-3.51, 2.739, 13.205], [-2.021, 1.659, 13.208], [0.913, 3.577, 13.208], [-0.003, 5.316, 14.675], [1.546, 2.659, 14.669], [-1.544, 2.664, 14.672], [3.117, 3.517, 14.717], [1.542, 0.934, 14.714], [-0.047, 3.524, 14.721], [2.062, 3.534, 16.154], [0.49, 4.427, 16.162], [-2.566, 2.675, 16.156], [-0.005, 1.767, 16.663], [2.545, 2.656, 17.517], [-0.503, 4.445, 17.525], [-2.053, 3.532, 17.52], [1.514, 2.669, 18.962], [-1.521, 0.894, 18.948], [0.026, 3.527, 18.966], [-1.521, 2.612, 18.941], [-4.572, 2.663, 18.971], [-3.082, 3.52, 18.982], [-1.056, 3.515, 20.399], [2.036, 1.798, 20.413], [3.612, 2.649, 20.405], [-3.078, 1.763, 21.324], [-0.553, 2.646, 21.759], [1.027, 1.795, 21.765], [-0.502, 0.854, 21.762]]}}], "notes_on_the_results": {"notes": ["the search could add or remove atoms at the chemical potentials given, as if from a reservoir, and the interface energy includes what that gained; had the two crystals been their only source, with pure elements left over, the same cells would give 1.74 J/m², or less if those elements reacted in turn"]}, "run_times": ["structure search with the learned potential PET-MAD (97 atoms): 586 s on 16 vCPUs (AMD EPYC).", "r²SCAN relaxation in our DFT code (97 atoms): 86 s on 16 vCPUs (AMD EPYC).", "r²SCAN single point in our DFT code (97 atoms): 140 s on 16 vCPUs (AMD EPYC)."]}